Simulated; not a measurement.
{"formula": "Y2Ge2O7", "space_group": "C2/m", "property": "dielectric response", "method": {"name": "r²SCAN perturbation theory, at 0 K", "program": "dft", "known_error": "In our tests against measurements, in r²SCAN, electronic permittivities of main-group and closed-shell compounds were typically 4% too high (65 crystals), and static ones under 20 were 4% off (85, mostly measured at room temperature)."}, "notes": ["The indices and the reflectance, at normal incidence, hold well below the gap and above the vibrations, and the polarisability is by Clausius and Mossotti's relation. A single permittivity is a mean over directions, and the single index and the reflectance follow from the mean electronic permittivity. The principal indices are listed lowest first, and the birefringence is their spread.", "Tensors have x along a and y in the plane of a and b, and a Born tensor is that of the atom at its site's listed position, with a row for each direction of the field. An element's sites are numbered in the structure's order.", "The listed frequencies are harmonic, at Γ and transverse, with each degenerate set given once. Stability away from Γ wasn't calculated.", "The remaining notes are on the crystal's structure and ground state.", "The gap in r²SCAN is typically 20 to 30% too narrow, by our tests."], "values": {"static_permittivity": 14.6, "electronic_permittivity": 3.27, "ionic_permittivity": 11.3, "refractive_index": 1.81, "principal_refractive_indices": [1.786, 1.809, 1.832], "birefringence": 0.046, "reflectance_below_the_gap": 0.083, "electronic_polarisability_Å3_per_formula_unit": 16.0, "static_permittivity_tensor": [[11.3, 0, 0.6], [0, 21.7, 0], [0.6, 0, 10.7]], "electronic_permittivity_tensor": [[3.35, 0, 0.03], [0, 3.27, 0], [0.03, 0, 3.2]], "born_charges_e": [{"site": "Y", "mean": 3.76, "tensor": [[3.99, 0, 0.13], [0, 3.87, 0], [0.17, 0, 3.41]]}, {"site": "Ge", "mean": 3.56, "tensor": [[3.82, 0, -0.1], [0, 3.27, 0], [-0.13, 0, 3.59]]}, {"site": "O1", "mean": -2.04, "tensor": [[-3.49, 0, 0.62], [0, -1.22, 0], [0.6, 0, -1.42]]}, {"site": "O2", "mean": -2.13, "tensor": [[-1.73, 0, -0.64], [0, -2.08, 0], [-0.53, 0, -2.59]]}, {"site": "O3", "mean": -2.08, "tensor": [[-2.17, 0.12, 0.15], [0.25, -2.23, 0.77], [0.09, 0.73, -1.85]]}], "infrared_active_frequencies_cm-1": [41, 82, 184, 198, 228, 279, 295, 311, 371, 414, 522, 719, 722, 749, 963], "permittivity_that_each_adds": [4.71, 1.14, 0.09, 0.21, 1.8, 0.2, 0.67, 0.08, 0.7, 0.89, 0.06, 0.34, 0.27, 0.09, 0.07], "other_optical_frequencies_cm-1": [118, 145, 162, 199, 256, 296, 318, 322, 366, 383, 420, 472, 757, 770, 815], "highest_polar_longitudinal_frequency_cm-1": 1006}, "measured": ["Measured on Y2Ge2O7 (P41212): refractive index 1.84."], "structure": {"cell": {"a": 7.004, "b": 9.136, "c": 4.956, "beta": 102.1}, "sites": [["Y", "4g", 0, 0.3058, 0], ["Ge", "4i", 0.2286, 0, 0.4104], ["O", "2c", 0, 0, 0.5], ["O", "4i", 0.3972, 0, 0.7241], ["O", "8j", 0.2399, 0.1578, 0.2139]], "relaxed_in": "r²SCAN", "starting_structure": "a calculated one from the Alexandria database"}, "ground_state": {"method": "r²SCAN", "program": "dft", "energy_above_hull_meV_per_atom": 23, "magnetic_order": "none"}, "notes_on_the_results": {"notes": ["Of the 11.3 that the ions add to the mean permittivity, 4.71 comes from the vibration at 41 cm⁻¹ (kinetic energy 88% O and 10% Y), 1.80 from that at 228 cm⁻¹ (68% O and 31% Y) and 1.14 from that at 82 cm⁻¹ (90% O). The polar vibrations' mean frequency, weighted by what each adds and taken over inverse squares, is 62 cm⁻¹.", "The lowest optical vibration's kinetic energy is 88% O and 10% Y, and the highest one's 96% O.", "The structure's symmetry forbids piezoelectricity.", "The remaining notes are on the crystal's structure and ground state.", "The crystal lies 23 meV per atom above another structure of this formula, one from the Materials Project in space group Fd-3m.", "Another structure of this formula, a measured one (COD 2016209) in space group P4_32_12, lies 14 meV per atom below the crystal."]}, "run_times": {"this_property": ["r²SCAN DFPT Γ-point phonons, permittivity and Born charges with their ground state (11 atoms, 60 k-points, further k-points of its own for the field's response): 21 s on 16 vCPUs (AMD EPYC)."]}}